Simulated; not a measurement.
{"formula": "NbW4", "space_group": "C2/m", "property": "orbital make-up of the electronic states", "method": {"name": "r²SCAN, with Löwdin's projections of the states", "program": "our DFT code", "known_error": "In our tests on 61 crystals, our DFT code and VASP agreed within 0.05 eV on a centre and 1 point on a share nine times in ten, but another choice of orbitals often changes a share by 10 to 60% of itself, and typically moves a centre by 0.1 eV, or by 0.3 for an early metal's d and 0.7 for a metal's p."}, "notes": ["Our DFT code projects the states on free atoms' orbitals, made orthogonal by Löwdin's method, and our own script averages over energy, so counts and shares are approximate.", "A shell's centre is the mean energy of the middle 80% of its filled states, over all its element's atoms, and its marks are the means around their 10% and 90% points. Its count includes its share of the bonds, so a formally empty shell has one too.", "Energies are from the Fermi level, and states are counted down to −17 eV. A shell may have gaps between its marks, so its centre is a mean and needn't be a level. Weight in a distant band can pull a mark far out, and the centre too.", "Densities of states are of both spins, and are converged to about 5%, except beside narrow peaks and in dips. Those at the Fermi level are averaged over about 0.1 eV, so beside a steep edge they take in its tail.", "The rest of the states lies in shells that aren't named, such as most elements' outer s, or in no orbital, as between the atoms. Most metals' empty p shells aren't projected on, so their neighbours' counts and shares take in part of that weight.", "These states are calculated without spin–orbit coupling, which would split W 5d."], "values": {"filled_shells": {"Nb 4d": {"electrons_per_atom": 4.3, "centre_eV": -2.46, "lower_mark_eV": -4.8, "upper_mark_eV": -0.8}, "W 5d": {"electrons_per_atom": 4.9, "centre_eV": -2.81, "lower_mark_eV": -5.0, "upper_mark_eV": -1.1}}, "states_at_the_fermi_level_per_eV_per_atom": 0.37, "mean_states_per_eV_per_atom_in_ranges_from_the_fermi_level": {"−1.5 to 0 eV": 0.8, "−0.3 to 0 eV": 0.39, "0 to 0.3 eV": 0.36, "0 to 1.5 eV": 0.53}, "shares_at_the_fermi_level_percent": {"W 5d": 62, "Nb 4d": 18, "the rest": 21}, "states_at_the_fermi_level_per_eV_per_atom_of_its_element": {"Nb 4d": 0.32, "W 5d": 0.28}}, "structure": {"cell": {"a": 13.163, "b": 4.513, "c": 2.76, "beta": 98}, "sites": [["Nb", "2a", 0, 0, 0], ["W", "4i", 0.2009, 0, 0.7974], ["W", "4i", 0.3983, 0, 0.5987]], "relaxed_in": "r²SCAN", "starting_structure": "a calculated one from the Alexandria database"}, "ground_state": {"method": "r²SCAN", "program": "our DFT code", "energy_above_hull_meV_per_atom": 9, "magnetic_order": "none"}, "notes_on_the_results": {"notes": ["Within 1.5 eV of the Fermi level the density of states, per eV and atom and averaged over about 0.1 eV, is highest (1.58) at the lower end of that range. Within 1.5 eV of the Fermi level it is lowest (0.36) at +0.15 eV."]}, "run_times": {"this_property": ["Our DFT code, r²SCAN single point with density of states (5 atoms, 832 k-points, 6,144-point k-mesh for the density of states): 23 s on 16 vCPUs (AMD EPYC)."]}}